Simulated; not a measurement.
{"formula": "NaCuScTe3", "space_group": "P2_1/m", "property": "optical response and colour of a metal", "method": {"name": "r²SCAN+rVV10", "program": "dft", "known_error": "In our tests on 21 metals, its reflectance near 633 nm missed the measured one by 4 percentage points in the median, but by 19 to 28 in copper, TiN and AuAl₂, and in an earlier test by 38 in VN."}, "notes": ["The spectrum is that of independent particles, without local fields or spin–orbit coupling. The free electrons' damping isn't calculated, but taken as 0.1 eV. The transitions between bands are smeared by 0.1 eV, and their lifetimes, which would smooth peaks and dips, are left out.", "A reflectance is a flat surface's at normal incidence, and the colour is that of its mirror reflection in daylight. They and ε are means over polarisations. The film is free-standing and has that mean ε, and the sunlight is AM1.5G. The sphere is far smaller than the wavelength, and a value for a range is a mean over photon energy. The dip is the lowest clear local minimum from 390 to 750 nm, and its place is only rough.", "The lowest plasmon is taken as the first energy at which ε₁ rises through zero with an ε₂ under 2, or under 5 if that zero is sharp. The strongest peak of energy loss can lie far higher."], "values": {"unscreened_plasma_energy_of_free_electrons_eV": 2.63, "least_unscreened_plasma_energy_over_polarisations_eV": 0.39, "polarisation_of_plasmon_and_onset": "in the direction in which the crystal conducts best", "lowest_plasmon_eV": 1.38, "interband_onset_eV": null, "width_of_clear_window_above_plasmon_eV": 0.0, "reflectance_percent": {"450 nm": 26, "550 nm": 27, "633 nm": 32, "650 nm": 31}, "permittivity_at_633_nm": {"ε1": 7.3, "ε2": 7.9}, "dip_in_reflectance": {"wavelength_nm": 410, "reflectance_percent": 23}, "interband_ε2": {"0.5 eV": 12, "0.75 eV": 9.2, "1 eV": 3.8, "1.25 eV": 2.7, "1.5 eV": 2.5, "2 eV": 8.1, "3 eV": 4.4, "5 eV": 8.0}, "colour_CIELAB": {"L*": 60, "a*": 4, "b*": 4, "C*": 6}, "sunlight_absorbed_by_an_opaque_piece_percent": 67, "daylight_through_a_10_nm_film_percent": 57, "width_of_hyperbolic_range_eV": 0.96, "absorption_of_a_small_sphere_in_water_um2_per_um3": {"400 to 700 nm": 14, "700 to 1350 nm": 12}, "mean_interband_ε2_from_800_to_2500_nm": 5.7}, "structure": {"cell": {"a": 8.824, "b": 3.999, "c": 9.8, "beta": 109.11}, "sites": [["Na", "2e", 0.2038, 0.25, 0.2452], ["Cu", "2e", 0.0777, 0.25, 0.5883], ["Sc", "2e", 0.6757, 0.25, 0.1563], ["Te", "2e", 0.0956, 0.25, 0.8583], ["Te", "2e", 0.5618, 0.25, 0.8394], ["Te", "2e", 0.7653, 0.25, 0.4716]], "relaxed_in": "r²SCAN+rVV10", "starting_structure": "a calculated one from the Alexandria database"}, "ground_state": {"method": "r²SCAN+rVV10", "program": "dft", "energy_above_hull_meV_per_atom": 46, "magnetic_order": "none"}, "notes_on_the_results": {"notes": ["The free electrons' plasma energy is 2.63 eV (3.5 along b, 2.9 at 51° from c and 0.4 at 32° from a). The plasmon is given for light polarised in the direction in which the crystal conducts best. With the transitions between bands, the lowest plasmon lies at 1.38 eV, where that polarisation's ε₁ rises through zero and ε₂, with the free electrons' part, is 2.2. With such a loss a zero counts only if its width is under a fifth of its energy, and this one's width is 0.23 eV, which depends on the assumed damping.", "Up to 8 eV, the mean ε₂ of the transitions between bands has local peaks of 8.1 at 2.0 eV and 8.0 at 4.9 eV. For light polarised in the direction in which the crystal conducts best, the ε₂ of the transitions between bands is already over 1 at 0.3 eV, the lowest energy that is looked at, so no onset is given. It is over 1 at the plasmon, so no clear window, in which it would stay under 1, opens there.", "At 633 nm, by axis, ε is 5.3 + 7.1i along b, 8.0 + 8.8i perpendicular to the ab plane and 8.6 + 7.9i along a. Depending on the polarisation, the reflectance runs from 26 to 41%, a contrast of 15 points.", "Between 0.5 and 5 eV, a small sphere of it in water absorbs with its most prominent peak at 1.23 eV, where its cross-section for each volume is 25 μm² per μm³ and ε is −3.3 + 2.8i for the polarisation that absorbs most. By 5 eV that cross-section has risen further, to 42. The sphere's plasmon needs ε₁ near −3.5 and a small ε₂.", "From 0.3 eV, the lowest energy that is looked at, to 1.26 eV the crystal is hyperbolic: ε₁ is negative for one polarisation and positive for another, and in both larger in size than ε₂. The loss matters least at 0.44 eV, where ε is −59 + 28i along b and 9.8 + 3.3i at 33° from a. Its upper end is set by the negative ε₁, and just beyond it ε is −2.4 + 2.5i along b."]}, "run_times": {"this_property": ["r²SCAN+rVV10 single point with independent-particle optics (12 atoms, 180 k-points, 90-point k-mesh for the optics, 188 bands, k·p interpolation between the k-points): 62 s on 16 vCPUs (Intel Xeon)."]}}